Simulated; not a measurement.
{"title": "On MgF₂(110), HBr hands one Br to one Mg atom, and leaves with one of the surface's halogen atoms", "sort": "barrier of a ligand exchange", "process": "A model of a step in thermal atomic layer etching. Materials and reagents are varied systematically, so this pair needn't be a known or workable etch.", "equation": "F* + HBr → Br* + HF", "notation": "A star marks what is bound to the surface. Each gas is the one written molecule, though some would condense or form dimers, as those of Al and Ga do strongly.", "surface": "MgF₂(110). The reacting atom is one of the top Mg atoms, chosen for its low coordination. It starts with 5 F as neighbours, of which no F is terminal. Only paths that hand the ligand to that atom were searched.", "series": [{"series": "On fluorides and fluorinated surfaces, HBr hands one Br to a metal atom, and leaves with one of the surface's halogen atoms", "what_changes": "the surface", "here": "MgF₂(110)"}, {"series": "On the (110) face of a rutile difluoride, HBr hands one Br to a metal atom, and leaves with one of the surface's halogen atoms", "what_changes": "the compound", "here": "MgF₂"}, {"series": "On MgF₂(110), a reagent hands one Br to one Mg atom, and leaves with one of the surface's halogen atoms", "what_changes": "the reagent", "here": "HBr"}, {"series": "On MgF₂(110), HL hands one L to one Mg atom, and leaves with one of the surface's halogen atoms", "what_changes": "the ligand L", "here": "Br"}], "method": {"slab": "The slab was cut from the crystal, at r²SCAN+rVV10's lattice, as a stoichiometric and nonpolar one whose ending the learned potential PET-MAD chose. Both its sides were relaxed in r²SCAN+rVV10 before its lowest atoms were held. For this record DFT relaxed all but the 40 held atoms of the slab's 144 (Mg₄₈F₉₆), in a periodic cell of 13.02 by 13.78 Å at 62° (1.58 nm²) that is 22.5 Å high.", "dft": "Plane-wave PAW DFT, with a cutoff of 570 eV (around which the plane waves fade out), the Γ point alone, Gaussian smearing of 0.02 eV and a dipole correction. Each gas is one molecule in a box, at the same cutoff. Structures were converged on r²SCAN+rVV10's own forces, to 0.03 eV/Å unless a doubt says otherwise, by our optimiser, in which a learned potential only chooses the next point. Each energy is then a single point with a search for lower electronic states, magnetic ones included. The values in HSE06-D3(BJ), rev-vdW-DF2, RPBE and ωB97M-V are such single points on r²SCAN+rVV10's structures, and not those methods' own minima or saddles. RPBE has no dispersion term, so can put a state that dispersion binds, as it does a large adsorbed molecule, far too high.", "search": "Paths were searched with the potential PET-MAD (PET-MAD-S 1.6, learned from r²SCAN without spin), with D3(BJ) added. From 16 choices of reacting atoms it relaxed 160 poses with the bonds half made, tried to climb from 16 of them to saddles, and drove the bonds from 20 other starts, and found 27 paths, repeats included. The choices were of these sorts: H goes to a bridging F that isn't bonded to that Mg atom; H goes to a bridging F of the same Mg atom. 2 of the lowest paths were then tried in DFT. The record gives one that runs downhill from the gas if there is one, and otherwise the lowest, preferring those without side reactions. A lower path, or another reaction altogether, may exist. Any barrier between the gas and the path's start wasn't searched for in DFT. Where a path's products lie above its saddle, it was ranked mostly by their energy in the potential. The potential also searched for deeper bound states, from about 30 starts in which the ligand had already passed. In r²SCAN+rVV10, none had a rise to the products over 0.1 eV above the path's largest.", "zero_point_terms": "They are harmonic, from the vibrations of 18 atoms at and around the reacting bonds, with all the others held."}, "known_errors": ["This sort missed our check against the temperatures at which chlorosilanes begin to exchange Cl for F on fluoride powders, which tests only an order. Over 14 cases, the path's highest point over the free reagent in r²SCAN+rVV10 put 16 of 22 like pairs (73%) in the measured order, where the mark was 75% and chance gives 50%. No other reagent or sort of surface was tested. Si(CH₃)₄, which doesn't react, lay above SiCl₄ on 5 of the 5 fluorides that have both values, where the mark was 5 of 6. No single step's measured barrier was found.", "A search with twice the effort and another seed led DFT to a highest saddle or a product over 0.1 eV lower in 8 of 28 repeated cases (by up to 1.19 eV), and to another sort of outcome in 3. On bare oxides alone, it found a lower one in 4 of 7. A finer k-mesh changed 14 cases' energies by 0.003 eV on average (0.4% of their mean size), and by at most 0.01.", "Molecules and crystals passed our check of the changes between like cases, against measured or tabulated enthalpies, which include the vibrations that these energies lack. r²SCAN+rVV10's mean errors, with their shares of the enthalpies' mean size, were 0.17 eV (5%) for 19 sublimations of halides, 0.10 eV (9%) for 13 gaseous dimers and adducts, 0.31 eV (33%) for 9 gas reactions that each exchange two to four F for Cl (half of it from InF₃ alone) and 0.33 eV (35%) for 4 reactions that form gaseous acetylacetonates. In the first two groups its values mostly lie above the enthalpies. On r²SCAN+rVV10's structures the four shares were 4, 8, 50 and 52% in HSE06-D3(BJ); 11, 10, 39 and 46% in rev-vdW-DF2; 43, 42, 41 and 53% in RPBE; 4, 5, 35 and 24% in ωB97M-V.", "Energies are electronic ones, extrapolated to no smearing, with no zero-point, thermal or entropy terms and no spin–orbit coupling. They hold for this slab and coverage, and the slab's size wasn't varied for this case."], "doubts": ["Some of these results are doubtful; see the notes after them."], "reacting_bonds": {"site_and_mechanism": "H goes to a bridging F that isn't bonded to that Mg atom", "bonds_to_form": ["Br146–Mg47", "H145–F129"], "bonds_to_break": ["H145–Br146"], "bonds_free_to_break_or_stay": ["F129–Mg20", "F129–Mg22"]}, "outcome": "No saddle was found on this path. The atoms were dragged into the product's bonding, and fell out of it when they were let go. So as far as it was followed, the step needs only the rise to the products apart. The rest of the way to the gas wasn't calculated.", "values": [{"quantity": "rise with no saddle", "definition": "The energy of the products apart less that of the path's start. r²SCAN+rVV10 found no saddle on the way. The other methods didn't test for one.", "eV": {"r²SCAN+rVV10": 1.25, "HSE06-D3(BJ)": 1.04, "rev-vdW-DF2": 1.2, "RPBE": 0.86, "ωB97M-V": 1.06}, "agreement": "The slab's 4 methods with dispersion span 0.21 eV, or 17% of r²SCAN+rVV10's value.", "zero_point_term_to_add_eV": {"r²SCAN+rVV10": 0.01}}, {"quantity": "adsorption energy", "definition": "The energy of the path's start less that of the reactants apart. It's negative where the gas binds, before it reacts. Only places near the reacting sites were searched.", "eV": {"r²SCAN+rVV10": -0.86, "HSE06-D3(BJ)": -0.83, "rev-vdW-DF2": -0.72, "RPBE": -0.24, "ωB97M-V": -0.71}, "agreement": "The slab's 4 methods with dispersion agree on the sign, and span 0.15 eV, or 17% of r²SCAN+rVV10's value. RPBE, without dispersion, has the same sign as r²SCAN+rVV10.", "zero_point_term_to_add_eV": {"r²SCAN+rVV10": 0.04}}, {"quantity": "reaction energy", "definition": "The energy of the products apart less that of the reactants apart. It's negative where the step releases energy. The surface after was relaxed from this path's end, and may not be in its lowest form.", "eV": {"r²SCAN+rVV10": 0.39, "HSE06-D3(BJ)": 0.21, "rev-vdW-DF2": 0.48, "RPBE": 0.62, "ωB97M-V": 0.35}, "agreement": "The slab's 4 methods with dispersion agree on the sign, and span 0.27 eV, or 69% of r²SCAN+rVV10's value. RPBE, without dispersion, has the same sign as r²SCAN+rVV10.", "zero_point_term_to_add_eV": {"r²SCAN+rVV10": 0.05}}], "notes": ["Once the gas had left, the ligand moved to another atom, from Mg47 to Mg20 and Mg22.", "DFT also converged a saddle of a proposed path, at -0.57 eV from the reactants apart, which isn't on the path that is given."], "states": {"about": "All of these are r²SCAN+rVV10's, unless a key names another method. An atom's number is its place in the cell, and a bonded neighbour is any atom within about 1.3 times the sum of the covalent radii, which at a saddle can be a mere contact. Energies count from the surface before the step, with any arriving gas far away. Stiff vibrations are the harmonic ones above 1300 cm⁻¹, of the atoms around the reacting bonds alone. A slab's gap and edges are those of the whole thin slab at its k-points, surface states and underside included, so they aren't the material's own. Where a molecule has no bound empty level, its LUMO is a state of its box. The dipole is the whole cell's, and is positive where its positive end is on top.", "in_order": [{"state": "the surface before the step", "is": "a minimum", "lengths_Å": {"F129–Mg20": 1.9, "F129–Mg22": 1.9}, "bonded_neighbours_Å": {"Mg20": "F136 1.90, F129 1.90, F94 2.03, F128 2.03, F127 2.07, F95 2.08", "Mg22": "F130 1.90, F129 1.90, F97 2.03, F96 2.03, F98 2.08, F95 2.08", "Mg47": "F111 1.91, F96 1.96, F128 1.96, F121 1.96, F118 1.96", "F129": "Mg22 1.90, Mg20 1.90"}, "bader_charges_e": {"Mg20": 1.79, "Mg22": 1.79, "Mg47": 1.8, "F129": -0.89}, "gap_eV": {"r²SCAN+rVV10": 6.8, "HSE06-D3(BJ)": 8.13}, "band_edges_from_the_vacuum_eV": {"r²SCAN+rVV10": {"highest_filled": -9.2, "lowest_empty": -2.4}, "HSE06-D3(BJ)": {"highest_filled": -10.34, "lowest_empty": -2.21}}, "dipole_e_Å": 0.0}, {"state": "the arriving gas", "is": "a molecule of HBr", "lengths_Å": {"H145–Br146": 1.42}, "stiff_vibrations_per_cm": [2637], "bonded_neighbours_Å": {"H145": "Br146 1.42", "Br146": "H145 1.42"}, "bader_charges_e": {"H145": 0.13, "Br146": -0.13}, "homo_lumo_gap_eV": {"r²SCAN+rVV10": 6.8, "HSE06-D3(BJ)": 7.32}}, {"state": "the path's start", "is": "a minimum", "energy_eV": -0.86, "lengths_Å": {"Br146–Mg47": 2.7, "H145–F129": 1.37, "H145–Br146": 1.55, "F129–Mg20": 2.0, "F129–Mg22": 2.0}, "stiff_vibrations_per_cm": [1435], "bonded_neighbours_Å": {"Mg20": "F136 1.89, F128 1.99, F129 2.00, F94 2.02, F127 2.02, F95 2.03", "Mg22": "F130 1.89, F96 1.99, F129 2.00, F97 2.02, F98 2.02, F95 2.03", "Mg47": "F118 1.97, F121 1.97, F111 1.98, F128 2.00, F96 2.00, Br146 2.70", "F129": "Mg20 2.00, Mg22 2.00", "H145": "Br146 1.55", "Br146": "H145 1.55, Mg47 2.70"}, "bader_charges_e": {"Mg20": 1.79, "Mg22": 1.79, "Mg47": 1.78, "F129": -0.83, "H145": 0.42, "Br146": -0.46, "sum over the atoms from the gas": -0.04}, "gap_eV": {"r²SCAN+rVV10": 5.73, "HSE06-D3(BJ)": 6.51}, "dipole_e_Å": -0.01}, {"state": "the path's end", "is": "no minimum, but the point to which the atoms were dragged", "energy_eV": -0.72, "lengths_Å": {"Br146–Mg47": 2.56, "H145–F129": 1.03, "H145–Br146": 1.97, "F129–Mg20": 2.12, "F129–Mg22": 2.12}}, {"state": "the surface after the step", "is": "a minimum", "lengths_Å": {"Br146–Mg47": 3.91}, "bonded_neighbours_Å": {"Mg20": "F136 1.89, F94 2.02, F128 2.02, F127 2.04, F95 2.06, Br146 2.56", "Mg22": "F130 1.89, F97 2.02, F96 2.02, F98 2.05, F95 2.06, Br146 2.56", "Mg47": "F111 1.92, F118 1.96, F121 1.96, F128 1.97, F96 1.97", "Br146": "Mg22 2.56, Mg20 2.56"}, "bader_charges_e": {"Mg20": 1.78, "Mg22": 1.78, "Mg47": 1.8, "Br146": -0.82}, "gap_eV": {"r²SCAN+rVV10": 4.75, "HSE06-D3(BJ)": 5.48}, "band_edges_from_the_vacuum_eV": {"r²SCAN+rVV10": {"highest_filled": -7.38, "lowest_empty": -2.63}, "HSE06-D3(BJ)": {"highest_filled": -7.91, "lowest_empty": -2.44}}, "dipole_e_Å": -0.22, "other_bonds_since_the_reactants": "Mg20–Br146 and Mg22–Br146 formed"}, {"state": "the leaving gas", "is": "a molecule of HF", "lengths_Å": {"H145–F129": 0.92}, "stiff_vibrations_per_cm": [4093], "bonded_neighbours_Å": {"F129": "H145 0.92", "H145": "F129 0.92"}, "bader_charges_e": {"F129": -0.72, "H145": 0.72}, "homo_lumo_gap_eV": {"r²SCAN+rVV10": 9.74, "HSE06-D3(BJ)": 10.74}}]}, "structures": {"about": "Positions in Å of the reacting groups and the atoms that hold them, with the vacuum along +z. The minima and saddles are r²SCAN+rVV10's. The slab is periodic in its plane, so two bonded atoms may be printed a cell apart.", "the path's start": "Mg20 13.01 1.48 13.84; Mg22 13.01 4.59 13.84; Mg47 16.27 3.04 13.83; F94 10.99 1.54 13.94; F95 12.93 3.04 12.53; F96 15.00 4.58 13.74; F97 10.99 4.53 13.94; F98 12.96 6.10 12.50; F111 16.30 3.04 11.85; F118 17.50 1.49 13.88; F121 17.50 4.58 13.88; F127 12.96 -0.03 12.50; F128 15.00 1.49 13.74; F129 13.13 3.04 15.09; F130 13.03 6.05 15.05; F136 13.03 0.03 15.05; H145 14.27 3.04 15.86; Br146 15.69 3.04 16.46", "the surface after the step": "Mg20 13.02 1.44 13.93; Mg22 13.02 4.63 13.93; Mg47 16.25 3.04 13.73; F94 11.00 1.50 13.85; F95 13.02 3.04 12.63; F96 15.03 4.57 13.85; F97 11.00 4.57 13.85; F98 13.02 6.10 12.50; F111 16.28 3.04 11.81; F118 17.49 1.52 13.91; F121 17.49 4.55 13.91; F127 13.02 -0.03 12.50; F128 15.03 1.50 13.85; F130 13.01 6.15 15.05; F136 13.02 -0.08 15.05; Br146 13.02 3.04 15.93"}, "notes_on_the_results": {"doubts": ["The path was followed only to where the leaving halogen is still bonded to the surface, so a saddle may follow, and the rise may be larger."]}, "run_times": ["search for a molecule's low forms with the learned potential OrbMol-v2, 2 runs (2 atoms): 9 to 16 s each on 8 vCPUs (AMD EPYC).", "search for the step's paths with the learned potential PET-MAD and D3(BJ) (146 atoms): 1,430 s on 16 vCPUs (Intel Xeon).", "r²SCAN+rVV10 relaxation, with the learned potential PET-MAD choosing the steps, 10 runs (144 to 146 atoms): 34 to 266 s each on 16 vCPUs (AMD EPYC, Intel Xeon).", "r²SCAN+rVV10 single point, with a search for lower electronic states, 12 runs (144 to 146 atoms): 63 to 182 s each on 16 vCPUs (AMD EPYC, AMD EPYC 9755, Intel Xeon).", "r²SCAN+rVV10 relaxation of a molecule in the DFT code, with the learned potential PET-MAD choosing the steps, 3 runs (2 atoms): 12 to 26 s each on 8 vCPUs (AMD EPYC, Intel Xeon).", "r²SCAN+rVV10 single point of a molecule in the DFT code, with a search for lower electronic states, 5 runs (2 atoms): 13 to 36 s each on 8 vCPUs (AMD EPYC, AMD EPYC 9755).", "r²SCAN+rVV10 search for saddles and their ends in the DFT code, with the learned potential PET-MAD choosing the steps (146 atoms): 1,055 s on 16 vCPUs (AMD EPYC).", "rev-vdW-DF2 single point of a molecule in the DFT code, with a search for lower electronic states, 4 runs (2 atoms): 14 to 19 s each on 8 vCPUs (AMD EPYC).", "RPBE single point of a molecule in the DFT code, with a search for lower electronic states, 4 runs (2 atoms): 8 to 9 s each on 8 vCPUs (AMD EPYC).", "HSE06-D3(BJ) single point of a molecule in the DFT code, with a search for lower electronic states, 4 runs (2 atoms): 13 to 21 s each on 8 vCPUs (AMD EPYC).", "ωB97M-V single point of a molecule in the DFT code, with a search for lower electronic states, 4 runs (2 atoms): 32 to 66 s each on 8 vCPUs (AMD EPYC).", "rev-vdW-DF2 single point, with a search for lower electronic states, 3 runs (144 atoms): 40 to 99 s each on 16 vCPUs (AMD EPYC, Intel Xeon, Intel Xeon 6975P-C).", "RPBE single point, with a search for lower electronic states, 3 runs (144 atoms): 28 to 103 s each on 16 vCPUs (AMD EPYC, AMD EPYC 9R45, Intel Xeon).", "HSE06-D3(BJ) single point, with a search for lower electronic states, 2 runs (144 atoms): 463 to 653 s each on 16 vCPUs (Intel Xeon).", "ωB97M-V single point, with a search for lower electronic states, 2 runs (144 atoms): 1,499 to 2,029 s each on 16 vCPUs (Intel Xeon).", "rev-vdW-DF2 single points on 2 structures in the DFT code, with a search for lower electronic states (146 atoms): 167 s on 16 vCPUs (Intel Xeon).", "RPBE single points on 2 structures in the DFT code, with a search for lower electronic states (146 atoms): 99 s on 16 vCPUs (Intel Xeon).", "HSE06-D3(BJ) single points on 2 structures in the DFT code, with a search for lower electronic states (146 atoms): 1,015 s on 16 vCPUs (AMD EPYC 9755).", "ωB97M-V single points on 2 structures in the DFT code, with a search for lower electronic states (146 atoms): 1,881 s on 16 vCPUs (AMD EPYC).", "r²SCAN+rVV10 force constants by finite differences in the DFT code, 3 runs (144 to 146 atoms): 1,469 to 2,216 s each on 16 vCPUs (AMD EPYC, Intel Xeon).", "r²SCAN+rVV10 force constants by finite differences in the DFT code, 2 runs (2 atoms): 31 to 41 s each on 8 vCPUs (AMD EPYC).", "search for bound states with the learned potential PET-MAD and D3(BJ) (146 atoms): 295 s on 16 vCPUs (AMD EPYC).", "HSE06-D3(BJ) single point, with a search for lower electronic states (144 atoms): 17 s on one H100.", "ωB97M-V single point, with a search for lower electronic states (144 atoms): 32 s on one H200.", "search for low forms with the learned potential PET-MAD and D3(BJ) (144 atoms): 1,607 s on 16 vCPUs (AMD EPYC).", "r²SCAN+rVV10 relaxation of a molecule in the DFT code, with the learned potential OrbMol-v2 choosing the steps, 2 runs (2 atoms): 12 to 13 s each on 16 vCPUs (AMD EPYC)."]}